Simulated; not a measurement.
{"formula": "MgZrN2", "space_group": "I4_1/amd", "property": "lattice thermal conductivity", "of": {"temperature_K": 300}, "method": {"name": "the phonons' Boltzmann equation with three-phonon, four-phonon and isotope scattering, and wave-like tunnelling between branches, on forces from r²SCAN", "program": "The DFT code, phono3py 4.13 and FourPhonon 1.3, with our own scripts for the force constants", "known_error": "In our test of r²SCAN near 300 K on 44 crystals that are bonded in three dimensions, it lay typically 13% above single crystals' measured values and 50% above polycrystals', and one in ten was off by a factor of 2."}, "notes": ["The crystal is taken as perfectly ordered, and any mixing of its elements on one kind of site, as in a solid solution, would usually lower the conductivity, and greatly if their masses differ widely.", "The conductivity is a mean over directions, for the perfect lattice as it is at 0 K, whether or not that survives to this temperature.", "The force constants were fitted to the forces in 90 randomly displaced supercells, with Born charges found by perturbation theory with r²SCAN.", "The strongest bonds set the cubic forces' share, which says little of a loosely held atom.", "The carriers' medians are weighted by the heat that each mode carries, and that of the free path needn't be the product of the other two. These medians follow whichever modes still carry the heat, so more scattering can raise them.", "Branches are counted from the lowest at each wavevector.", "The phonons' mesh has 1,210 wavevectors, and a listed mode's share of the heat is that of all its equivalent wavevectors together. The modes nearest Γ also stand for the longer waves that the mesh misses, so their shares, and those of the lowest frequencies, depend on the mesh.", "Tunnelling between branches is in the conductivity, and is left out of the shares of the heat and of the medians.", "The grains' walls are taken to scatter every phonon. The values by axis within one grain have the bulk crystal's tunnelling.", "Wavevectors q are in the reciprocal axes of the conventional cell."], "values": {"conductivity_W_per_m_K": 12, "conductivity_by_axis_W_per_m_K": {"a": 13, "b": 13, "c": 10}, "isotopically_pure_conductivity_W_per_m_K": 12, "conductivity_in_100_nm_grains_W_per_m_K": 6.3, "conductivity_by_axis_within_one_100_nm_grain_W_per_m_K": {"a": 6.6, "b": 6.6, "c": 5.7}, "frequency_below_which_heat_is_carried_in_100_nm_grains_cm-1": {"50%": 134, "90%": 409}, "percent_of_heat_by_the_lowest_three_branches_in_100_nm_grains": 57, "lattice_thermal_diffusivity_mm2_per_s": 4.4, "isochoric_heat_capacity_MJ_per_m3_K": 2.77, "heat_carriers": {"median_free_path_nm": 110, "median_speed_km_per_s": 4.9, "median_lifetime_ps": 14, "percent_of_heat_capacity_that_carries_half_the_heat": 0.27}, "frequency_below_which_heat_is_carried_cm-1": {"50%": 79, "90%": 322}, "percent_of_heat_by_frequency_cm-1": {"0 to 50": 28, "50 to 100": 35, "100 to 150": 13, "150 to 200": 5, "200 to 250": 3, "250 to 300": 4, "300 to 350": 4, "350 to 400": 2, "400 to 450": 2, "over 450": 3}, "percent_of_heat_by_branch": {"1": 20, "2": 38, "3": 20, "4": 2, "5": 2, "6": 1, "7 to 24": 18}, "modes_that_carry_the_most_heat": [{"branch": 2, "at": "q = (1/11, 0, 0)", "equivalent_wavevectors": 4, "frequency_cm-1": 38, "speed_km_per_s": 5.3, "lifetime_ps": 170, "percent_of_heat": 11.2}, {"branch": 1, "at": "q = (1/11, 0, 0)", "equivalent_wavevectors": 4, "frequency_cm-1": 37, "speed_km_per_s": 5.3, "lifetime_ps": 120, "percent_of_heat": 7.8}, {"branch": 2, "at": "q = (1/11, 0, 1/5)", "equivalent_wavevectors": 8, "frequency_cm-1": 53, "speed_km_per_s": 5.0, "lifetime_ps": 67, "percent_of_heat": 6.7}, {"branch": 3, "at": "q = (1/11, 0, 1/5)", "equivalent_wavevectors": 8, "frequency_cm-1": 83, "speed_km_per_s": 8.1, "lifetime_ps": 15, "percent_of_heat": 4.0}, {"branch": 2, "at": "q = (0, 0, 1/5)", "equivalent_wavevectors": 2, "frequency_cm-1": 39, "speed_km_per_s": 5.1, "lifetime_ps": 120, "percent_of_heat": 4.0}, {"branch": 1, "at": "q = (0, 0, 1/5)", "equivalent_wavevectors": 2, "frequency_cm-1": 39, "speed_km_per_s": 5.1, "lifetime_ps": 120, "percent_of_heat": 4.0}, {"branch": 3, "at": "q = (1/11, 1/11, 0)", "equivalent_wavevectors": 4, "frequency_cm-1": 86, "speed_km_per_s": 8.6, "lifetime_ps": 23, "percent_of_heat": 3.4}, {"branch": 2, "at": "q = (1/11, 1/11, 0)", "equivalent_wavevectors": 4, "frequency_cm-1": 52, "speed_km_per_s": 5.2, "lifetime_ps": 60, "percent_of_heat": 3.2}], "heat_capacity_weighted_anharmonic_linewidth_percent_of_frequency": 1.8, "cubic_forces_at_classical_thermal_displacements_percent_of_harmonic": 11, "four_phonon_percent_of_heat_carrying_phonons_scattering": 10, "tunnelling_percent_of_conductivity": 4}, "structure": {"origin_choice": 2, "cell": {"a": 4.457, "c": 9.209}, "sites": [["Mg", "4a", 0, 0.75, 0.125], ["Zr", "4b", 0, 0.25, 0.375], ["N", "8e", 0, 0.25, 0.1347]], "relaxed_in": "r²SCAN", "starting_structure": "a calculated one from the Materials Project"}, "ground_state": {"method": "r²SCAN", "program": "dft", "energy_above_hull_meV_per_atom": 0, "magnetic_order": "none"}, "notes_on_the_results": {"notes": ["The conductivity would be 12% higher without four-phonon scattering, and unchanged in the relaxation-time approximation.", "Our own correction for the longest sound waves, which phono3py's mesh samples poorly, gives 19% of the conductivity.", "Tunnelling isn't calculated again for the mean values without four-phonon scattering, with one isotope of each element and in grains, but is held at 0.44 W/(m K).", "By the fitted force constants, the lowest optical mode at Γ is 177 cm⁻¹, moving the atoms mostly perpendicular to c, with 97% of its kinetic energy on Zr; and the lowest mode of the waves that double the cell, at q = (1/2, 0, 1/2), is 115 cm⁻¹, with 84% of its kinetic energy on Zr and 11% on Mg.", "A separate calculation of its harmonic spectrum, by frozen waves, found no imaginary mode at its own wavevectors.", "The remaining notes are on the crystal's structure and ground state.", "At its size, the gap in r²SCAN is typically 20 to 40% too narrow, by our tests, and can be under half the real one."]}, "run_times": {"this_property": ["Drawing of randomly displaced supercells: 1 s on 4 vCPUs (AMD EPYC).", "r²SCAN single point, 76 runs: from 7 s (24 atoms, 16 k-points) to 28 s (40 atoms, 12 k-points) on 4 vCPUs (AMD EPYC), summing to 19 min.", "r²SCAN single point, 18 runs: from 6 s (40 atoms, 16 k-points) to 16 s (40 atoms, 36 k-points) on 16 vCPUs (AMD EPYC), summing to 2.7 min.", "r²SCAN DFPT permittivity and Born charges with their ground state (8 atoms, 245 k-points, 980-point k-mesh for the density and further k-points of its own for the field's response): 16 s on 16 vCPUs (AMD EPYC).", "phono3py and FourPhonon, phonon Boltzmann transport with three-phonon scattering and randomly sampled four-phonon processes, after a fit of force constants to given forces (8 atoms, 1,210 three-phonon q-points): 2.4 min on 16 vCPUs (AMD EPYC).", "Together these used 2.7 vCPU-hours."]}}